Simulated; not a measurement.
{"formula": "Hf5Ga3", "space_group": "P6_3/mcm", "property": "relaxed structure and formation energy", "method": {"name": "r²SCAN", "program": "dft", "known_error": "On alloys and other crystals with few anions or none in our tests, it missed measured formation enthalpies by 0.05 eV per atom and volumes by 1.5% on average. Its competing phases and elements may have used one too. Put on one zero, their energies agreed within 0.13 meV per atom in nine of ten, but about one magnetic run in fifty ended in another state."}, "notes": ["A learned potential took the relaxation's first steps, and DFT finished it. No distortion of lower symmetry was looked for, except any that an order of spins or orbitals brings, so the crystal may be unstable against one.", "The hull is built from a list of measured and predicted phases of these elements, in the same method. Most of those were relaxed by a learned potential and then loosely by DFT, which in a few left the potential's cell as it was.", "In our tests the cohesive energies of 22 transition metals missed by 0.4 eV per atom on average, and a compound carries its elements' errors in proportion.", "The states at the Fermi level are averaged over about 0.1 eV.", "A label such as Hf1 counts that element's sites, in the structure's order.", "The formation energy is relative to hcp Hf and α-Ga."], "caution": "Some of these results are doubtful; see the notes after them.", "structure": {"cell": {"a": 7.961, "c": 5.678}, "sites": [["Hf", "4d", "1/3", "2/3", 0], ["Hf", "6g", 0.2427, 0, 0.25], ["Ga", "6g", 0.6075, 0, 0.25]], "relaxed_in": "r²SCAN", "before_relaxation": {"source": "a measured one from the Crystallography Open Database", "space_group": "P6_3/mcm", "cell": {"a": 7.962, "c": 5.677}, "sites": [["Hf", "4d", "1/3", "2/3", 0], ["Hf", "6g", 0.25, 0, 0.25], ["Ga", "6g", 0.61, 0, 0.25]]}}, "values": {"formation_energy_eV_per_atom": -0.513, "energy_above_hull_meV_per_atom": 0, "cohesive_energy_eV_per_atom": 5.55, "band_gap_eV": 0.0, "states_at_fermi_level_per_eV_per_atom": 0.67, "unenhanced_sommerfeld_coefficient_mJ_per_K2_per_mol_of_atoms": 1.57, "density_g_per_cm3": 11.74, "volume_Å3_per_atom": 19.48, "magnetic_order": "ferromagnetic", "kind_of_order_is_decided_in_this_method": false, "net_moment_μB_per_formula_unit": 0.78, "formation_energy_with_spin_orbit_eV_per_atom": -0.515, "band_gap_with_spin_orbit_eV": 0.0, "states_at_fermi_level_with_spin_orbit_per_eV_per_atom": 0.68, "dimensions_of_bonding": 3, "is_polar": false, "nearest_neighbours_Å": {"Hf–Ga": 2.73}, "neighbours": {"Hf1": "6 Ga at 2.83 Å and 8 Hf (2 at 2.84 and 6 at 3.39 Å)", "Hf2": "5 Ga (2 at 2.73, 1 at 2.90 and 2 at 3.08 Å) and 10 Hf (2 at 3.35, 4 at 3.39 and 4 at 3.43 Å)", "Ga": "9 Hf at 2.73 to 3.08 Å and 2 Ga at 3.32 Å"}, "lowest_mixture_of_other_formulas": [{"formula": "Hf2Ga", "space_group": "I4/mcm", "share_of_atoms": 0.75, "formation_energy_eV_per_atom": -0.466, "structure_is_from": "the Materials Project"}, {"formula": "HfGa", "space_group": "I4_1/amd", "share_of_atoms": 0.25, "formation_energy_eV_per_atom": -0.604, "structure_is_by_analogy": true}], "energy_above_that_mixture_meV_per_atom": -13}, "measured": ["Measured at an unlisted temperature: a = 7.962 Å and c = 5.677 Å (Monatshefte für Chemie 94, 225, 1963; COD 1523286). The relaxed volume is the same. In the measured cell, the relaxed fractional coordinates put every atom within 0.06 Å of its measured place.", "The measured enthalpy of formation is −0.47 ± 0.022 eV per atom, by direct synthesis calorimetry, taken here to be of the form with space group P6_3/mcm (Meschel and Kleppa, Journal of Alloys and Compounds, 2000).", "A measured enthalpy of formation is usually for about 298 K, and from the elements in their standard states. It includes zero-point motion and the heat that the compound and its elements take up from 0 K, which a calculated formation energy leaves out.", "Measured: formation enthalpy -360 kJ/mol (give or take 0.022, by direct synthesis calorimetry).", "Measured: formation enthalpy -363.2 kJ/mol, or -0.4705 eV/atom (298 K, direct synthesis calorimetry).", "Measured: formation enthalpy -0.4705 eV/atom (298 K, direct synthesis calorimetry).", "Measured: volume 19.48 Å³/atom (diffraction)."], "notes_on_the_results": {"notes": ["The values with spin–orbit coupling rest on a further run, with no atom moved and the spins started along c. All the others leave it out. The coupling's change in the states at the Fermi level is only rough, above all near a band's edge, since its tetrahedra aren't corrected for the bands' curvature.", "A first run with spin–orbit coupling lost most or all of the spin moments, or their order. So the values with the coupling are from a repeat by direct minimisation from larger moments, which ended with a free energy 0.6 meV per atom lower. The first runs, with the coupling and without it, were on the DFT code, and the repeats on 0.2.0.", "The HfGa in the mixture lies 29 meV per atom below a measured form, which is in space group Pbcm (COD 1522450).", "Learned potentials relaxed some other structures of this formula and put them higher, and DFT didn't calculate them, so one may still be lower. The nearest is in space group I4/mcm, and is estimated to lie about 40 meV per atom higher.", "The relaxed crystal is itself among the listed phases, one from the Materials Project, and the Materials Project or the COD lists a sample in its space group.", "The magnetic order is undecided, since the lowest states are too close to rank with confidence. DFT often gives a metal weak moments that the real one lacks, so this one's may not be real."]}, "run_times": {"relaxation_and_ground_state": ["r²SCAN single point, 7 runs (16 atoms): from 20 s (150 k-points, light settings) to 64 s (150 k-points, spin-polarised, light settings) on 4 vCPUs (AMD EPYC), summing to 5.1 min.", "r²SCAN single point, 22 runs: from 14 s (16 atoms, 150 k-points, spin-polarised, light settings) to 4.1 min (32 atoms, 108 k-points, spin-polarised, light settings) on 16 vCPUs (AMD EPYC), summing to 30 min.", "r²SCAN relaxation, 3 runs (4 steps): from 12 s (16 atoms, 175 k-points) to 5.0 min (32 atoms, 216 k-points, spin-polarised) on 16 vCPUs (AMD EPYC), summing to 6.9 min.", "r²SCAN single point with band energies (16 atoms, 432 k-points, bands at 96 k-points, spin-polarised): 70 s on 16 vCPUs (AMD EPYC).", "r²SCAN single point with density of states (16 atoms, 80 k-points, 640-point k-mesh for the density of states, spin-polarised): 22 s on 16 vCPUs (AMD EPYC).", "r²SCAN+SOC single point with density of states, 3 runs (16 atoms, 80 k-points, 640-point k-mesh for the density of states): 7.8 to 27 min each on 16 vCPUs, summing to 59 min.", "r²SCAN+SOC single point with density of states (16 atoms, 80 k-points, 640-point k-mesh for the density of states): 76 min on 4 vCPUs (Intel Xeon).", "Together these used 31 vCPU-hours."]}}